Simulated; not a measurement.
{"series": "On ZnF₂(110) with one added ZnF₂ unit, one Zn atom takes 2 of an anionic ligand in exchange for the surface's halide", "what_changes": "the ligand", "about": "These values are gathered from the members' own records, and the series may have further members that aren't given here. A pair of members is compared in the methods that have both. The methods disagree on it if two put it in opposite orders, each by more than any stated margin, and it's otherwise too close to tell if one is within that margin. Signs are counted likewise. A percentage is null where the mean size is within the margin. Agreement between methods doesn't show that they're right.", "quantities": [{"quantity": "the energy to take up the last ligand from its acid, in eV", "methods_and_checks": ["A model of a step in thermal atomic layer etching. Materials and reagents are varied systematically, so this pair needn't be a known or workable etch. Each value is the energy of its equation's right side less the left, so a large positive one is a very unfavourable step. What isn't in square brackets is a gas. Each gas is the one written molecule, though some would condense or form dimers, as those of Al and Ga do strongly. Plane-wave PAW DFT, with no zero-point terms. Learned potentials proposed the structures, r²SCAN+rVV10 converged them, and any other method is a single point on those. RPBE has no dispersion term, so can put a state that dispersion binds, as it does a large adsorbed molecule, far too high. This sort missed our check against the temperatures at which chlorosilanes and TiCl₄ begin to etch fluoride powders, which tests only an order. Over 17 cases, the energy of an atom's whole removal from one flat face in r²SCAN+rVV10 put 28 of 38 like pairs (74%) in the measured order, where the mark was 75% and chance gives 50%. Those cases rest on seven slabs, and no other ligand or sort of surface was tested. With two or more ligands on the atom, one search alone can miss a far lower form. "], "members": [{"member": "Br", "note": "[Zn with 1 Br] + HBr → [Zn with 2 Br] + HF.", "r²SCAN+rVV10": -0.42, "HSE06-D3(BJ)": -0.6, "rev-vdW-DF2": -0.45, "RPBE": -0.3, "ωB97M-V": -0.46}, {"member": "CH₃", "note": "[Zn with 1 CH₃] + CH₄ → [Zn with 2 CH₃] + HF. With 2 CH₃, the Zn atom has moved 3.5 Å from its site. By a learned potential, the surface with 2 CH₃ on its Zn atom and 2 F fewer is metastable by about 1.9 eV.", "r²SCAN+rVV10": 1.87, "HSE06-D3(BJ)": 1.86, "rev-vdW-DF2": 1.88, "RPBE": 2.38, "ωB97M-V": 1.89}, {"member": "Cl", "note": "[Zn with 1 Cl] + HCl → [Zn with 2 Cl] + HF.", "r²SCAN+rVV10": -0.32, "HSE06-D3(BJ)": -0.45, "rev-vdW-DF2": -0.34, "RPBE": -0.22, "ωB97M-V": -0.34}, {"member": "HCOO", "note": "[Zn with 1 HCOO] + HCOOH → [Zn with 2 HCOO] + HF. With 2 HCOO, the Zn atom has moved 2.8 Å from its site.", "r²SCAN+rVV10": -0.54, "HSE06-D3(BJ)": -0.48, "rev-vdW-DF2": -0.42, "RPBE": 0.06, "ωB97M-V": -0.53}, {"member": "Me₂amd", "note": "[Zn with 1 Me₂amd] + H(Me₂amd) → [Zn with 2 Me₂amd] + HF. Me₂amd is N,N'-dimethylacetamidinate.", "r²SCAN+rVV10": -0.33, "HSE06-D3(BJ)": -0.4, "rev-vdW-DF2": -0.36, "RPBE": 0.47, "ωB97M-V": -0.33}, {"member": "OCH₃", "note": "[Zn with 1 OCH₃] + CH₃OH → [Zn with 2 OCH₃] + HF.", "r²SCAN+rVV10": 0.16, "HSE06-D3(BJ)": 0.15, "rev-vdW-DF2": 0.11, "RPBE": 0.46, "ωB97M-V": 0.17}, {"member": "acac", "note": "[Zn with 1 acac] + Hacac → [Zn with 2 acac] + HF. With 2 acac, the Zn atom has moved 3.0 Å from its site. acac is acetylacetonate.", "r²SCAN+rVV10": -0.51, "HSE06-D3(BJ)": -0.4, "rev-vdW-DF2": -0.27, "RPBE": 0.93, "ωB97M-V": -0.57}, {"member": "hfac", "note": "[Zn with 1 hfac] + Hhfac → [Zn with 2 hfac] + HF. hfac is hexafluoroacetylacetonate. Its own record lists a doubt.", "r²SCAN+rVV10": -0.57, "HSE06-D3(BJ)": -0.33, "rev-vdW-DF2": -0.27, "RPBE": 0.99, "ωB97M-V": -0.58}], "agreement": {"margin": 0.03, "all methods but RPBE": {"on_each_member's_sign": {"agree": 8, "disagree": 0}, "on_each_pair's_order": {"agree": 16, "disagree": 10, "too_close_to_tell": 2}}, "all methods": {"on_each_member's_sign": {"agree": 4, "disagree": 4}, "on_each_pair's_order": {"agree": 13, "disagree": 13, "too_close_to_tell": 2}}, "HSE06-D3(BJ) against r²SCAN+rVV10": {"on_each_member's_sign": {"agree": 8, "disagree": 0}, "on_each_pair's_order": {"agree": 16, "disagree": 7, "too_close_to_tell": 5}, "mean_difference": 0.00125, "mean_absolute_difference_as_percent_of_the_mean_size": 17.2, "mean_absolute_difference_in_changes_between_members_as_percent_of_their_mean_size": 21.3}, "rev-vdW-DF2 against r²SCAN+rVV10": {"on_each_member's_sign": {"agree": 8, "disagree": 0}, "on_each_pair's_order": {"agree": 17, "disagree": 6, "too_close_to_tell": 5}, "mean_difference": 0.0675, "mean_absolute_difference_as_percent_of_the_mean_size": 16.9, "mean_absolute_difference_in_changes_between_members_as_percent_of_their_mean_size": 20.2}, "ωB97M-V against r²SCAN+rVV10": {"on_each_member's_sign": {"agree": 8, "disagree": 0}, "on_each_pair's_order": {"agree": 24, "disagree": 0, "too_close_to_tell": 4}, "mean_difference": -0.0113, "mean_absolute_difference_as_percent_of_the_mean_size": 3.6, "mean_absolute_difference_in_changes_between_members_as_percent_of_their_mean_size": 4.3}, "RPBE against r²SCAN+rVV10": {"on_each_member's_sign": {"agree": 4, "disagree": 4}, "on_each_pair's_order": {"agree": 13, "disagree": 11, "too_close_to_tell": 4}, "mean_difference": 0.679, "mean_absolute_difference_as_percent_of_the_mean_size": 115.0, "mean_absolute_difference_in_changes_between_members_as_percent_of_their_mean_size": 86.7}}}, {"quantity": "the energy for the atom to leave with its ligands, in eV", "methods_and_checks": ["A model of a step in thermal atomic layer etching. Materials and reagents are varied systematically, so this pair needn't be a known or workable etch. Each value is the energy of its equation's right side less the left, so a large positive one is a very unfavourable step. What isn't in square brackets is a gas. Each gas is the one written molecule, though some would condense or form dimers, as those of Al and Ga do strongly. Plane-wave PAW DFT, with no zero-point terms. Learned potentials proposed the structures, r²SCAN+rVV10 converged them, and any other method is a single point on those. RPBE has no dispersion term, so can put a state that dispersion binds, as it does a large adsorbed molecule, far too high. This sort missed our check against the temperatures at which chlorosilanes and TiCl₄ begin to etch fluoride powders, which tests only an order. Over 17 cases, the energy of an atom's whole removal from one flat face in r²SCAN+rVV10 put 28 of 38 like pairs (74%) in the measured order, where the mark was 75% and chance gives 50%. Those cases rest on seven slabs, and no other ligand or sort of surface was tested. With two or more ligands on the atom, one search alone can miss a far lower form. "], "members": [{"member": "Br", "note": "[Zn with 2 Br] → [vacancy] + ZnBr₂.", "r²SCAN+rVV10": 1.9, "HSE06-D3(BJ)": 1.65, "rev-vdW-DF2": 1.29, "RPBE": -0.05, "ωB97M-V": 1.74}, {"member": "CH₃", "note": "[Zn with 2 CH₃] → [vacancy] + Zn(CH₃)₂. With 2 CH₃, the Zn atom has moved 3.5 Å from its site. By a learned potential, the surface with 2 CH₃ on its Zn atom and 2 F fewer is metastable by about 1.9 eV.", "r²SCAN+rVV10": 1.07, "HSE06-D3(BJ)": 0.82, "rev-vdW-DF2": 0.63, "RPBE": -0.51, "ωB97M-V": 0.9}, {"member": "Cl", "note": "[Zn with 2 Cl] → [vacancy] + ZnCl₂.", "r²SCAN+rVV10": 1.98, "HSE06-D3(BJ)": 1.68, "rev-vdW-DF2": 1.35, "RPBE": 0.06, "ωB97M-V": 1.82}, {"member": "HCOO", "note": "[Zn with 2 HCOO] → [vacancy] + Zn(HCOO)₂. With 2 HCOO, the Zn atom has moved 2.8 Å from its site.", "r²SCAN+rVV10": 3.18, "HSE06-D3(BJ)": 2.75, "rev-vdW-DF2": 2.44, "RPBE": 0.76, "ωB97M-V": 3.03}, {"member": "Me₂amd", "note": "[Zn with 2 Me₂amd] → [vacancy] + Zn(Me₂amd)₂.", "r²SCAN+rVV10": 3.38, "HSE06-D3(BJ)": 2.89, "rev-vdW-DF2": 2.72, "RPBE": -0.07, "ωB97M-V": 3.3}, {"member": "OCH₃", "note": "[Zn with 2 OCH₃] → [vacancy] + Zn(OCH₃)₂.", "r²SCAN+rVV10": 3.09, "HSE06-D3(BJ)": 2.7, "rev-vdW-DF2": 2.36, "RPBE": 0.76, "ωB97M-V": 2.98}, {"member": "acac", "note": "[Zn with 2 acac] → [vacancy] + Zn(acac)₂. With 2 acac, the Zn atom has moved 3.0 Å from its site.", "r²SCAN+rVV10": 2.9, "HSE06-D3(BJ)": 2.42, "rev-vdW-DF2": 2.11, "RPBE": -0.4, "ωB97M-V": 2.79}, {"member": "hfac", "note": "[Zn with 2 hfac] → [vacancy] + Zn(hfac)₂. Its own record lists a doubt.", "r²SCAN+rVV10": 2.77, "HSE06-D3(BJ)": 2.01, "rev-vdW-DF2": 1.78, "RPBE": -0.98, "ωB97M-V": 2.59}], "agreement": {"margin": 0.03, "all methods but RPBE": {"on_each_member's_sign": {"agree": 8, "disagree": 0}, "on_each_pair's_order": {"agree": 27, "disagree": 0, "too_close_to_tell": 1}}, "all methods": {"on_each_member's_sign": {"agree": 3, "disagree": 5}, "on_each_pair's_order": {"agree": 17, "disagree": 8, "too_close_to_tell": 3}}, "HSE06-D3(BJ) against r²SCAN+rVV10": {"on_each_member's_sign": {"agree": 8, "disagree": 0}, "on_each_pair's_order": {"agree": 27, "disagree": 0, "too_close_to_tell": 1}, "mean_difference": -0.419, "mean_absolute_difference_as_percent_of_the_mean_size": 16.5, "mean_absolute_difference_in_changes_between_members_as_percent_of_their_mean_size": 20.6}, "rev-vdW-DF2 against r²SCAN+rVV10": {"on_each_member's_sign": {"agree": 8, "disagree": 0}, "on_each_pair's_order": {"agree": 28, "disagree": 0}, "mean_difference": -0.699, "mean_absolute_difference_as_percent_of_the_mean_size": 27.6, "mean_absolute_difference_in_changes_between_members_as_percent_of_their_mean_size": 19.8}, "ωB97M-V against r²SCAN+rVV10": {"on_each_member's_sign": {"agree": 8, "disagree": 0}, "on_each_pair's_order": {"agree": 28, "disagree": 0}, "mean_difference": -0.14, "mean_absolute_difference_as_percent_of_the_mean_size": 5.5, "mean_absolute_difference_in_changes_between_members_as_percent_of_their_mean_size": 4.5}, "RPBE against r²SCAN+rVV10": {"on_each_member's_sign": {"agree": 3, "disagree": 5}, "on_each_pair's_order": {"agree": 18, "disagree": 8, "too_close_to_tell": 2}, "mean_difference": -2.59, "mean_absolute_difference_as_percent_of_the_mean_size": 102.1, "mean_absolute_difference_in_changes_between_members_as_percent_of_their_mean_size": 103.6}}}, {"quantity": "the energy of the whole removal from this site, in eV", "methods_and_checks": ["A model of a step in thermal atomic layer etching. Materials and reagents are varied systematically, so this pair needn't be a known or workable etch. Each value is the energy of its equation's right side less the left, so a large positive one is a very unfavourable step. What isn't in square brackets is a gas. Each gas is the one written molecule, though some would condense or form dimers, as those of Al and Ga do strongly. Plane-wave PAW DFT, with no zero-point terms. Learned potentials proposed the structures, r²SCAN+rVV10 converged them, and any other method is a single point on those. RPBE has no dispersion term, so can put a state that dispersion binds, as it does a large adsorbed molecule, far too high. This sort missed our check against the temperatures at which chlorosilanes and TiCl₄ begin to etch fluoride powders, which tests only an order. Over 17 cases, the energy of an atom's whole removal from one flat face in r²SCAN+rVV10 put 28 of 38 like pairs (74%) in the measured order, where the mark was 75% and chance gives 50%. Those cases rest on seven slabs, and no other ligand or sort of surface was tested. With two or more ligands on the atom, one search alone can miss a far lower form. "], "members": [{"member": "Br", "note": "[surface] + 2 HBr → [vacancy] + ZnBr₂ + 2 HF.", "r²SCAN+rVV10": 0.91, "HSE06-D3(BJ)": 0.33, "rev-vdW-DF2": 0.25, "RPBE": -0.83, "ωB97M-V": 0.7}, {"member": "CH₃", "note": "[surface] + 2 CH₄ → [vacancy] + Zn(CH₃)₂ + 2 HF.", "r²SCAN+rVV10": 4.36, "HSE06-D3(BJ)": 3.78, "rev-vdW-DF2": 3.47, "RPBE": 2.42, "ωB97M-V": 4.1}, {"member": "Cl", "note": "[surface] + 2 HCl → [vacancy] + ZnCl₂ + 2 HF.", "r²SCAN+rVV10": 1.25, "HSE06-D3(BJ)": 0.7, "rev-vdW-DF2": 0.57, "RPBE": -0.5, "ωB97M-V": 1.05}, {"member": "HCOO", "note": "[surface] + 2 HCOOH → [vacancy] + Zn(HCOO)₂ + 2 HF.", "r²SCAN+rVV10": 2.04, "HSE06-D3(BJ)": 1.65, "rev-vdW-DF2": 1.44, "RPBE": 0.55, "ωB97M-V": 1.89}, {"member": "Me₂amd", "note": "[surface] + 2 H(Me₂amd) → [vacancy] + Zn(Me₂amd)₂ + 2 HF.", "r²SCAN+rVV10": 2.49, "HSE06-D3(BJ)": 2.02, "rev-vdW-DF2": 1.84, "RPBE": 1.05, "ωB97M-V": 2.37}, {"member": "OCH₃", "note": "[surface] + 2 CH₃OH → [vacancy] + Zn(OCH₃)₂ + 2 HF.", "r²SCAN+rVV10": 3.34, "HSE06-D3(BJ)": 2.93, "rev-vdW-DF2": 2.5, "RPBE": 1.55, "ωB97M-V": 3.23}, {"member": "acac", "note": "[surface] + 2 Hacac → [vacancy] + Zn(acac)₂ + 2 HF.", "r²SCAN+rVV10": 1.46, "HSE06-D3(BJ)": 1.06, "rev-vdW-DF2": 0.99, "RPBE": 0.2, "ωB97M-V": 1.24}, {"member": "hfac", "note": "[surface] + 2 Hhfac → [vacancy] + Zn(hfac)₂ + 2 HF. Its own record lists a doubt.", "r²SCAN+rVV10": 1.23, "HSE06-D3(BJ)": 0.85, "rev-vdW-DF2": 0.78, "RPBE": 0.01, "ωB97M-V": 1.07}], "agreement": {"margin": 0.03, "all methods but RPBE": {"on_each_member's_sign": {"agree": 8, "disagree": 0}, "on_each_pair's_order": {"agree": 27, "disagree": 0, "too_close_to_tell": 1}}, "all methods": {"on_each_member's_sign": {"agree": 5, "disagree": 2, "too_close_to_tell": 1}, "on_each_pair's_order": {"agree": 27, "disagree": 0, "too_close_to_tell": 1}}, "HSE06-D3(BJ) against r²SCAN+rVV10": {"on_each_member's_sign": {"agree": 8, "disagree": 0}, "on_each_pair's_order": {"agree": 27, "disagree": 0, "too_close_to_tell": 1}, "mean_difference": -0.47, "mean_absolute_difference_as_percent_of_the_mean_size": 22.0, "mean_absolute_difference_in_changes_between_members_as_percent_of_their_mean_size": 7.3}, "rev-vdW-DF2 against r²SCAN+rVV10": {"on_each_member's_sign": {"agree": 8, "disagree": 0}, "on_each_pair's_order": {"agree": 27, "disagree": 0, "too_close_to_tell": 1}, "mean_difference": -0.655, "mean_absolute_difference_as_percent_of_the_mean_size": 30.7, "mean_absolute_difference_in_changes_between_members_as_percent_of_their_mean_size": 13.3}, "ωB97M-V against r²SCAN+rVV10": {"on_each_member's_sign": {"agree": 8, "disagree": 0}, "on_each_pair's_order": {"agree": 27, "disagree": 0, "too_close_to_tell": 1}, "mean_difference": -0.179, "mean_absolute_difference_as_percent_of_the_mean_size": 8.4, "mean_absolute_difference_in_changes_between_members_as_percent_of_their_mean_size": 4.5}, "RPBE against r²SCAN+rVV10": {"on_each_member's_sign": {"agree": 5, "disagree": 2, "too_close_to_tell": 1}, "on_each_pair's_order": {"agree": 27, "disagree": 0, "too_close_to_tell": 1}, "mean_difference": -1.58, "mean_absolute_difference_as_percent_of_the_mean_size": 73.9, "mean_absolute_difference_in_changes_between_members_as_percent_of_their_mean_size": 22.7}}}, {"quantity": "the energy of the whole removal from the bulk crystal, in eV", "methods_and_checks": ["A model of a step in thermal atomic layer etching. Materials and reagents are varied systematically, so this pair needn't be a known or workable etch. Each value is the energy of its equation's right side less the left, so a large positive one is a very unfavourable step. What isn't in square brackets is a gas. Each gas is the one written molecule, though some would condense or form dimers, as those of Al and Ga do strongly. Plane-wave PAW DFT, with no zero-point terms. Learned potentials proposed the structures, r²SCAN+rVV10 converged them, and any other method is a single point on those. RPBE has no dispersion term, so can put a state that dispersion binds, as it does a large adsorbed molecule, far too high. This sort missed our check against the temperatures at which chlorosilanes and TiCl₄ begin to etch fluoride powders, which tests only an order. Over 17 cases, the energy of an atom's whole removal from one flat face in r²SCAN+rVV10 put 28 of 38 like pairs (74%) in the measured order, where the mark was 75% and chance gives 50%. Those cases rest on seven slabs, and no other ligand or sort of surface was tested. With two or more ligands on the atom, one search alone can miss a far lower form. "], "members": [{"member": "Br", "note": "[Zn's share of the crystal] + 2 HBr → ZnBr₂ + 2 HF.", "r²SCAN+rVV10": 1.2, "HSE06-D3(BJ)": 0.75, "rev-vdW-DF2": 0.64, "RPBE": -0.28, "ωB97M-V": 1.02}, {"member": "CH₃", "note": "[Zn's share of the crystal] + 2 CH₄ → Zn(CH₃)₂ + 2 HF.", "r²SCAN+rVV10": 4.65, "HSE06-D3(BJ)": 4.2, "rev-vdW-DF2": 3.85, "RPBE": 2.97, "ωB97M-V": 4.42}, {"member": "Cl", "note": "[Zn's share of the crystal] + 2 HCl → ZnCl₂ + 2 HF.", "r²SCAN+rVV10": 1.54, "HSE06-D3(BJ)": 1.13, "rev-vdW-DF2": 0.96, "RPBE": 0.05, "ωB97M-V": 1.37}, {"member": "HCOO", "note": "[Zn's share of the crystal] + 2 HCOOH → Zn(HCOO)₂ + 2 HF.", "r²SCAN+rVV10": 2.33, "HSE06-D3(BJ)": 2.07, "rev-vdW-DF2": 1.83, "RPBE": 1.1, "ωB97M-V": 2.21}, {"member": "Me₂amd", "note": "[Zn's share of the crystal] + 2 H(Me₂amd) → Zn(Me₂amd)₂ + 2 HF.", "r²SCAN+rVV10": 2.78, "HSE06-D3(BJ)": 2.44, "rev-vdW-DF2": 2.22, "RPBE": 1.6, "ωB97M-V": 2.7}, {"member": "OCH₃", "note": "[Zn's share of the crystal] + 2 CH₃OH → Zn(OCH₃)₂ + 2 HF.", "r²SCAN+rVV10": 3.63, "HSE06-D3(BJ)": 3.35, "rev-vdW-DF2": 2.88, "RPBE": 2.1, "ωB97M-V": 3.55}, {"member": "acac", "note": "[Zn's share of the crystal] + 2 Hacac → Zn(acac)₂ + 2 HF.", "r²SCAN+rVV10": 1.75, "HSE06-D3(BJ)": 1.48, "rev-vdW-DF2": 1.38, "RPBE": 0.75, "ωB97M-V": 1.56}, {"member": "hfac", "note": "[Zn's share of the crystal] + 2 Hhfac → Zn(hfac)₂ + 2 HF. Its own record lists a doubt.", "r²SCAN+rVV10": 1.52, "HSE06-D3(BJ)": 1.27, "rev-vdW-DF2": 1.16, "RPBE": 0.55, "ωB97M-V": 1.4}], "agreement": {"margin": 0.03, "all methods but RPBE": {"on_each_member's_sign": {"agree": 8, "disagree": 0}, "on_each_pair's_order": {"agree": 27, "disagree": 0, "too_close_to_tell": 1}}, "all methods": {"on_each_member's_sign": {"agree": 7, "disagree": 1}, "on_each_pair's_order": {"agree": 27, "disagree": 0, "too_close_to_tell": 1}}, "HSE06-D3(BJ) against r²SCAN+rVV10": {"on_each_member's_sign": {"agree": 8, "disagree": 0}, "on_each_pair's_order": {"agree": 27, "disagree": 0, "too_close_to_tell": 1}, "mean_difference": -0.339, "mean_absolute_difference_as_percent_of_the_mean_size": 14.0, "mean_absolute_difference_in_changes_between_members_as_percent_of_their_mean_size": 7.3}, "rev-vdW-DF2 against r²SCAN+rVV10": {"on_each_member's_sign": {"agree": 8, "disagree": 0}, "on_each_pair's_order": {"agree": 27, "disagree": 0, "too_close_to_tell": 1}, "mean_difference": -0.56, "mean_absolute_difference_as_percent_of_the_mean_size": 23.1, "mean_absolute_difference_in_changes_between_members_as_percent_of_their_mean_size": 13.4}, "ωB97M-V against r²SCAN+rVV10": {"on_each_member's_sign": {"agree": 8, "disagree": 0}, "on_each_pair's_order": {"agree": 27, "disagree": 0, "too_close_to_tell": 1}, "mean_difference": -0.146, "mean_absolute_difference_as_percent_of_the_mean_size": 6.0, "mean_absolute_difference_in_changes_between_members_as_percent_of_their_mean_size": 4.7}, "RPBE against r²SCAN+rVV10": {"on_each_member's_sign": {"agree": 7, "disagree": 1}, "on_each_pair's_order": {"agree": 27, "disagree": 0, "too_close_to_tell": 1}, "mean_difference": -1.32, "mean_absolute_difference_as_percent_of_the_mean_size": 54.4, "mean_absolute_difference_in_changes_between_members_as_percent_of_their_mean_size": 22.6}}}]}